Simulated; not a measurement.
{"fragment": "AlCl3", "formula": "AlCl3", "covered_by": "F*, 12 in the cell, or 11.9 a nm²", "face": "RhAl(110)", "about": "Part of a network of reactions for the thermal atomic layer deposition of RhAl on itself. The slab was cut from the crystal at rev-vdW-DF2's lattice (a = 2.990 Å), and is 6.4 Å thick, with its lowest 50% of atoms held and Al and Rh outermost. In rev-vdW-DF2 it had the lowest surface energy of 8 endings of 5 low-index faces that aren't polar, each in its smallest cell, at chemical potentials midway between those of the film's equilibria with its two neighbouring solids. In rev-vdW-DF2's tests of this slab with Cl, CO and an adatom, a finer k-mesh than the energies' moved an energy of adsorption by up to 0.04 eV (2.3%), a wider cell (where the site was the same) by 0.009 eV (0.5%), and more held layers by 0.06 eV (3.7%), where the percentages are of those energies' mean size.", "method": "Plane-wave PAW DFT in our DFT code. rev-vdW-DF2 made the structures and vibrations, from starts that learned potentials proposed, and r²SCAN+rVV10, optB88-vdW and RPBE are single points on those structures. optB88-vdW is close kin to rev-vdW-DF2, so their agreement shows little. RPBE has no dispersion, so it binds large fragments too weakly, to the slab and to each other. A star marks what is adsorbed. Energies are electronic, with no zero-point energy unless they say so. PET-MAD ran with D3 dispersion. The slab is Al32Rh32, with its lowest 32 atoms held, in a cell of 1.01 nm² by 27.5 Å, with a dipole correction. Its k-mesh is 2×2 shifted for structures and 3×3 for energies, which are extrapolated from a Gaussian smearing of 0.2 eV. Each energy had a search for lower electronic states. rev-vdW-DF2's also tested for a magnet, and the other methods have spin only where it found one. In a bond or a structure the slab's atoms are marked (s) and the layer's (l), and z is from the slab's highest atom under the layer alone. Atoms count as bonded within 1.22 times the sum of their covalent radii plus 0.1 Å, and hollows of different stacking aren't told apart. Wavenumbers are with the slab held still, so by the reduced mass the stretch of a bond to one of its atoms is too low, by up to about half where that atom is much the lighter. The layer is held still too, so the stretch of a heavy atom's bond to one of its light atoms can be several times too low. The layer's copies are spectators, and whatever the equation names is added to them. Every structure has that same count, which stay whole on the slab but are arranged anew, and its energy is taken against the layer alone, as its own search arranged it, which needn't be the lowest way. What is added can squeeze the spectators into the rest of a small cell, which can cost more than on a wide face at this coverage. Only a metal atom that is added, bare or in a complex, may bond to spectators, and not if one of its ligands is their like. Any other bond to one counts as another species, and so as another step. Whether such a layer would form, or last at a process's temperature, isn't tested here.", "the_layer_alone_in_rev-vdW-DF2": {"copies_by_their_bonds": {"F to 2 Al": 6, "F to 1 Al and 1 Rh": 4, "F to 1 Al": 2}, "it_rebuilds_the_face": "It moves atoms of the slab by up to about 1.8 Å."}, "known_errors": ["Against 9 binding energies of H, O and small molecules on Ru, Rh and Ir, derived from measurements, the mean absolute error was 0.33 eV (29% of the mean size) in rev-vdW-DF2, 0.49 (43%) in r²SCAN+rVV10, 0.33 (29%) in optB88-vdW and 0.29 (25%) in RPBE. In rev-vdW-DF2, all of them were too strong. RPBE's error is mostly that of NH₃ and two alkanes, which it binds too weakly or not at all. In rev-vdW-DF2, 7 differences between them of over 0.2 eV (0.61 on average) were 25% off, and 100% had the right sign. So rev-vdW-DF2 missed our pass mark (0.2 eV and 25%, with differences under 50% off and 85% right in sign). Trends between faces are barely tested. No measured case had a halogen, a precursor or a large ligand, or was on Mo or a compound.", "In all 26 whole reactions that were checked against tabulated enthalpies (of metal halides, carbonyls and RuO₄), all four methods put the way from the gaseous precursor to the film too far uphill, by a mean 1.6 to 1.9 eV a molecule (47% to 57% of the mean size). Their spread doesn't show this error, and how it's shared among the steps is unknown.", "That check is of clean faces. Among spectators only two values were checked, water's binding among O on Ru and CO's barrier to burning among O on Rh (with 0.44 of a layer, against the measured 0.5), and the mean absolute error was 0.18 eV (20% of the mean size) in rev-vdW-DF2, 0.33 (37%) in r²SCAN+rVV10, 0.18 (21%) in optB88-vdW and 0.27 (30%) in RPBE. These are too few for a pass.", "A lower arrangement may exist. A fragment that is no step's reactant has seldom had such a start.", "Of 161 random states and tops on covered faces, a search twice as long from another seed found one lower by over 0.1 eV for 29 (18%), by 1.12 eV at most, and only a higher one for 25. It found one for 1 of the 2 that had none.", "In 14 random cases with no spin in the narrower cells, VASP's r²SCAN+rVV10 gave the saddles' heights over their two ends within 0.008 eV of this program's on average (1.0% of their mean size), and 0.04 eV at worst."], "search": "The learned potential PET-MAD relaxed 112 starts, and then 96 changes to the lowest. The starts brought the free molecule down onto the layer or into a hole in it, or took its poses from the clean face, so a lower form may lie behind a barrier. Some were set aside, as one of the slab's atoms left its site (22 starts); it broke up (13 starts); a spectator rose out of contact with the slab (1 start). Another learned potential relaxed the lowest again. DFT relaxed 6 of the proposed structures.", "reaction": "AlCl3(g) → AlCl3*", "its_energy_eV": {"covered": {"r²SCAN+rVV10": -2.02, "optB88-vdW": -1.76, "RPBE": 0.14, "signs": "differ, but only by RPBE's"}, "clean": {"rev-vdW-DF2": -1.94, "r²SCAN+rVV10": -2.15, "optB88-vdW": -1.94, "RPBE": -0.94}}, "rise_from_the_clean_face_eV": {"r²SCAN+rVV10": 0.13, "optB88-vdW": 0.19, "RPBE": 1.09, "signs": "agree"}, "in_rev-vdW-DF2": {"bonded": "Cl to 1 Rh; Cl to 1 Al; Al to a spectator's F (×2)", "bonded_on_the_clean_face": "Al to 1 Al and 1 Rh; Cl to 1 Rh; Cl to 1 Al", "bonds_to_the_slab_Å": {"Cl2–Rh(s)": [2.47], "Cl4–Al(s)": [2.4]}, "own_bonds_Å": {"Al1–Cl2": 2.3, "Al1–Cl3": 2.09, "Al1–Cl4": 2.38}, "bader_charge_e": 0.29, "bader_charges_e": {"Al1": 2.47, "Cl2": -0.63, "Cl3": -0.77, "Cl4": -0.79}, "work_function_eV": {"the_layer_alone": 6.67, "with_it": 6.57}, "to_the_nearest_spectators_Å": ["Al1–F(l) 1.83", "Al1–F(l) 1.84", "Cl2–F(l) 2.97"]}, "notes": ["AlCl3* is bound differently on the clean face (Al to 1 Al and 1 Rh; Cl to 1 Rh; Cl to 1 Al), so the two faces' values are of unlike states."], "doubts": ["Some of these results are doubtful; see the notes after them."], "notes_on_the_results": {"doubts": ["AlCl3*, with the layer, moves an atom of the slab by about 2.34 Å, so it doesn't simply lie on the face as that was cut.", "In rev-vdW-DF2 3 of 6 starts of AlCl3* didn't stay as they were. The lowest of those moved an atom of the surface by 2.5 Å, 0.15 eV below the given state, which may be short-lived.", "On PET-MAD 18 of 112 starts of AlCl3* broke up, so it may split where it reaches the slab, as most of those starts put it in a ready hole in the layer. Its state is only the lowest that stayed whole.", "On PET-MAD 68 of 112 starts of AlCl3* on the clean face broke up, so it may split as it lands. Its state is only the lowest that stayed whole."]}, "run_times": ["a search for a fragment's layers with the learned potential PET-MAD (84 atoms): 1,673 s on 16 vCPUs (AMD EPYC).", "anneals by molecular dynamics, and relaxations with a learned potential, and not DFT (76 atoms): 103 s on one shared H100.", "relaxations with a learned potential, and not DFT, 2 runs (76 to 80 atoms): 1 to 2 s each on one shared H100.", "rev-vdW-DF2 relaxation of a slab in our DFT code, 11 runs (76 to 80 atoms): 71 to 220 s each on 16 vCPUs (AMD EPYC, Intel Xeon).", "rev-vdW-DF2 single point on a slab in our DFT code, with a search for lower electronic states, 6 runs (76 to 80 atoms): 20 to 447 s each on 16 vCPUs (AMD EPYC, Intel Xeon).", "a search for a fragment's poses with the learned potential PET-MAD (68 atoms): 468 s on 16 vCPUs (AMD EPYC).", "a search for a fragment's poses among spectators with the learned potential PET-MAD (80 atoms): 765 s on 16 vCPUs (AMD EPYC).", "r²SCAN+rVV10 single point on a slab in our DFT code, with a search for lower electronic states, 3 runs (76 to 80 atoms): 138 to 354 s each on 16 vCPUs (Intel Xeon).", "optB88-vdW single point on a slab in our DFT code, with a search for lower electronic states, 3 runs (76 to 80 atoms): 36 to 136 s each on 16 vCPUs (AMD EPYC, Intel Xeon).", "RPBE single point on a slab in our DFT code, with a search for lower electronic states, 3 runs (76 to 80 atoms): 31 to 66 s each on 16 vCPUs (AMD EPYC, Intel Xeon).", "rev-vdW-DF2 force constants of an adsorbate by finite differences in our DFT code (80 atoms): 779 s on 16 vCPUs (Intel Xeon)."]}